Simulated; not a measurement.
{"formula": "Ba2LaTaO6", "space_group": "C2/m", "property": "point defect", "of": {"defect": "Zr on La's site"}, "method": {"name": "DD-RSH-CAM supercell at one k-point, with the atoms held where r²SCAN left them after a search in PBEsol, and corrected for its size", "program": "VASP 6.6.1, with our DFT code for the band gap and the permittivities, and pydefect 0.10.1 for the correction", "known_error": "Seventeen donors' levels were 0.19 eV from measured ones on average, but the six deeper than 0.1 eV were 0.4 off and the worst 1.7."}, "notes": ["Charges from +2 to −3 were calculated, in a supercell of 60 atoms whose images lie 10.5 Å apart. There, at one mean-value k-point, away from Γ, VASP relaxed 22 defect structures with PBEsol, and then, with r²SCAN, the best at each charge that the defect held. A relaxation stops, often at its first step in the second functional, once it is predicted to gain under 4 meV more in the first or 8 meV in the second, and that gain is counted. One that runs out of steps may have up to 50 meV left. The size correction (after Kumagai and Oba) uses a static permittivity of 30 to 48 by axis.", "Only the nearest neighbours are listed, so longer bonds may be left out.", "The remaining notes are on the crystal's structure and ground state.", "In a wide-gap oxide of Ti, V, Nb, Ta, Mo or W, the gap in r²SCAN is typically 0 to 15% below the measured edge of absorption, by our tests."], "caution": "Some of these results are doubtful; see the notes after them.", "values": {"host_band_gap_eV": 6.31, "stable_charges": null, "transition_levels": [{"charges": "+2/+1", "above_valence_band_eV": null, "below_conduction_band_eV": null}, {"charges": "+1/0", "above_valence_band_eV": 6.11, "below_conduction_band_eV": 0.19}]}, "structure": {"cell": {"a": 10.533, "b": 6.094, "c": 6.169, "beta": 125.14}, "sites": [["Ba", "4i", 0.2479, 0, 0.7412], ["La", "2a", 0, 0, 0], ["Ta", "2d", 0, 0.5, 0.5], ["O", "4i", 0.2738, 0, 0.2023], ["O", "8j", 0.0394, 0.269, 0.3145]], "relaxed_in": "r²SCAN", "starting_structure": "a calculated one from the Materials Project"}, "ground_state": {"method": "r²SCAN", "program": "our DFT code", "energy_above_hull_meV_per_atom": 0, "magnetic_order": "none"}, "notes_on_the_results": {"notes": ["VASP then ran DD-RSH-CAM on four of the defect's structures and on the perfect cell, with the atoms held. Those are the states that were stable in r²SCAN or might become so, with any other spin that lay lowest in PBEsol but that neither of the two could hold, and the hybrid hasn't tested any other charge. The valence-band top is the perfect cell's highest level, moved by r²SCAN's step from its k-point to the true top, and the gap of 6.3 eV is DD-RSH-CAM's by our DFT code. These values leave out spin–orbit coupling, which hardly changes the ground state's gap. DD-RSH-CAM's share of exact exchange falls from 100% at short range to 23% at long range, which is the inverse of the crystal's electronic permittivity, and is half way between at 0.3 Å. Where a band edge is made of d levels whose shell isn't full, DD-RSH-CAM's gap can be far too wide: by 1 to 3 eV in the monoxides from MnO to NiO (Liu et al., 2020, J. Phys.: Condens. Matter 32, 015502). In our tests it is 0.7 eV too wide in TiO₂, whose shell is empty, and in LiCoO₂, whose cobalt has no moment, it is 6.5 eV where HSE06 gives 4.2.", "The study in r²SCAN has these doubts. At a charge of +2, but for the move of the valence-band top to HSE06's, holes are bound hardly more deeply than in the perfect crystal, if at all, and may lie on the host. So that charge isn't counted. Whether a charge more positive than +1 is stable isn't known, since that turns on an energy that this method can't give. The hybrid ran only on its structures, so a level beside a charge of +2 isn't settled here either.", "As the Fermi level rises through the gap, the defect's charge seems to go from +2 to +1, then 0. (+2/+1) isn't settled, and came out 1.00 eV above the valence-band top and 5.31 eV below the conduction-band bottom. (+1/0) lies 6.11 eV above the valence-band top and 0.19 eV below the conduction-band bottom. No negative state was found to be stable in the gap (but no starting structure put a second electron into the first one's distortion).", "Counting from the valence-band top, the study from r²SCAN's energies, in HSE06's gap of 5.1 eV, has (+2/+1) at 0.22 eV; (+1/0) at 4.95 eV. That puts (+2/+1) 4.88 eV and (+1/0) 0.14 eV below HSE06's conduction-band bottom. That study's energy at a charge of 0 isn't plain r²SCAN's, whose self-interaction tends to spread a carrier. The trapped electron's energy is taken from its orbital, as calculated in the same structure without that carrier. Not all of that study's levels are settled.", "At a charge of +1, it has 6 O at 2.13 to 2.16 Å, where La had 6 O at 2.39 Å. At a charge of 0, with one unpaired electron and 73% of the atoms' spin on one Ta, it has 6 O at 2.09 to 2.21 Å, where La had 6 O at 2.39 Å. At a charge of +2, with one unpaired electron and 55% of the atoms' spin on one O, it has 6 O at 2.12 to 2.16 Å, where La had 6 O at 2.39 Å.", "At a charge of +2, DD-RSH-CAM leaves a force of 3.8 eV/Å, net of any in the perfect cell, on an atom, so that state might gain up to some tenths of an eV by relaxing.", "Where Zr has a partly filled d or f shell, its levels are less sure, since its structures and spins come from semilocal functionals, and a hybrid too can misplace such a shell. At a charge of −1 the extra electrons spread widely from each of the search's usual starting structures that settled in PBEsol, whose conduction band lies too low. So four distorted starting structures were relaxed again at a k-point where that band lies 0.06 eV higher. None gave a settled structure with those electrons localised in the gap. A DX centre isn't ruled out."]}, "run_times": {"this_property": ["Our DFT code, r²SCAN DFPT permittivity and Born charges with their ground state (10 atoms, 60 k-points, further k-points of its own for the field's response): 12 s on 16 vCPUs (AMD EPYC).", "Our DFT code, RPA@r²SCAN dielectric matrix at one q-point with its ground state (10 atoms, 4 k-points, 675 empty bands, 150 eV screening cutoff): 12 s on 16 vCPUs (Intel Xeon).", "Our DFT code, DD-RSH-CAM single point (10 atoms, 3×3×3 k-mesh): 24 s on 16 vCPUs (Intel Xeon).", "Our DFT code, DD-RSH-CAM's screened stand-in single point with band energies (10 atoms, 3×3×3 k-mesh, bands at 8 k-points): 77 s on 16 vCPUs (Intel Xeon).", "Our DFT code, r²SCAN single point (10 atoms, 60 k-points): 7 s on 4 vCPUs (AMD EPYC).", "Our DFT code, HSE06 single point with band energies (10 atoms, 3×3×3 k-mesh, bands at 8 k-points): 31 s on 16 vCPUs (AMD EPYC).", "Our DFT code, r²SCAN single point with band energies (10 atoms, 5×5×5 k-mesh, bands at 4 k-points): 15 s on 4 vCPUs (Intel Xeon).", "Our DFT code, r²SCAN DFPT Γ-point phonons, permittivity and Born charges with their ground state (10 atoms, 60 k-points, further k-points of its own for the field's response): 18 s on 16 vCPUs (AMD EPYC).", "pydefect, finite-size charge corrections, 34 runs: 2 to 3 s each on 4 vCPUs, summing to 82 s.", "Its runs, timed or not, include those on the perfect crystal, and the semilocal search for the defect's structures."]}}